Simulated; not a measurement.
{"formula": "TeO2", "space_group": "P4_12_12", "property": "a dopant's or impurity's charge states, levels and formation energy", "of": {"defect": "Ag on Te's site"}, "series": ["Guests on Te's site in TeO2 (P4_12_12)", "Ag on Te's site in different crystals"], "results": {"r²SCAN": {"method": {"name": "r²SCAN supercell at one k-point, searched from several starting structures in PBEsol, corrected for its size, and set against HSE06's band edges, with the energies of the states that are stable or nearly so from a larger supercell of 96 atoms", "program": "VASP 6.6.1 for the supercells and the alignment of the band edges, and our DFT code for the host's permittivities, gap in HSE06 and competing phases, with our own scripts for the search, the relaxations and the size correction", "known_error": "As it's run here, against 33 measured levels of 4d and 5d metals on a site (21 in Si or Ge), this method was 0.18 eV off on average, or 14% of the gap (35% at worst), and mostly too high, where guessing mid-gap is 26% off. Any that it didn't find in the gap (5) count as at its edge. That passed our mark. The tests of the method as it's run here weren't blind: the calculation, and our rules for which values count, were refined after results on those cases had been seen, though nothing was fitted to them. Formation energies were checked only for 8 interstitial 3d metals in Si, and were 0.43 eV (16%) from measured ones on average, and mostly too low.", "formation_energies": "They are VASP's, all lowered by 0.03 eV, which is our DFT code's difference from it on single points at a charge of −2, each with its own elements. That is because VASP's PAW files here are lighter."}, "values": {"host_band_gap_in_HSE06_eV": 4.17, "stable_charges": [1, -1, -2, -3], "transition_levels": [{"charges": "+1/-1", "above_valence_band_eV": 1.2, "below_conduction_band_eV": 2.96}, {"charges": "-1/-2", "above_valence_band_eV": 1.5, "below_conduction_band_eV": 2.66}, {"charges": "-2/-3", "above_valence_band_eV": 2.13, "below_conduction_band_eV": 2.04}], "formation_energy_with_fermi_level_at_valence_band_top_eV": {"+1": 2.15, "0": 3.56, "-1": 4.56, "-2": 6.06, "-3": 8.19}, "formation_energy_with_fermi_level_in_mid_gap_eV": 1.89, "growth_for_these_energies": {"favours_the_defect": "most", "chemical_potentials_from_elements_at_0_K_eV": {"Ag": 0.0, "Te": -0.97}, "in_equilibrium_with": ["elemental Ag", "O₂ gas at 1000 K and 1 bar"]}, "unpaired_electrons": {"+1": 0, "-1": 0, "-2": 1, "-3": 0}}, "bader_charges": {"method": "Bader's partition of r²SCAN's density in our DFT code, on VASP's structures and spins, in units of e. They are usually much smaller than formal charges.", "by_the_cell's_charge": {"+1": {"guest": 0.99, "atom_that_it_replaces": 2.48, "nearest_neighbours": [{"element": "O", "count": 4, "mean_charge": -1.09, "in_the_perfect_crystal": -1.24}]}, "−1": {"guest": 1.15, "atom_that_it_replaces": 2.48, "nearest_neighbours": [{"element": "O", "count": 4, "mean_charge": -1.09, "in_the_perfect_crystal": -1.24}]}, "−2": {"guest": 1.0, "atom_that_it_replaces": 2.48, "nearest_neighbours": [{"element": "O", "count": 4, "mean_charge": -1.17, "in_the_perfect_crystal": -1.24}]}, "−3": {"guest": 0.73, "atom_that_it_replaces": 2.48, "nearest_neighbours": [{"element": "O", "count": 6, "mean_charge": -1.23, "in_the_perfect_crystal": -1.24}]}}}, "second_code": {"method": "Our DFT code repeated the stable states in r²SCAN as single points on VASP's structures and spins, with its own PAW files and its own energies of the elements. It then searched each for a lower electronic state, with the spin free and the atoms held. The structures, the band edges, any change in a larger supercell and any hydrogen-like estimate are taken from the first calculation, so those aren't checked.", "levels_above_valence_band": {"(+1/−1)": {"VASP_eV": 1.2, "dft_eV": 1.21, "difference_as_percent_of_the_gap": 0.3}, "(−1/−2)": {"VASP_eV": 1.5, "dft_eV": 1.5, "difference_as_percent_of_the_gap": 0.0}, "(−2/−3)": {"VASP_eV": 2.13, "dft_eV": 2.09, "difference_as_percent_of_the_gap": -0.8}}, "formation_energy_from_the_elements_in_mid_gap": {"VASP_eV": 2.89, "dft_eV": 2.86, "difference_as_percent": -1.0}, "search_by_charge": {"+1": "It found no state more than 0.05 eV lower.", "−1": "It found no state more than 0.05 eV lower.", "−2": "It found no state more than 0.05 eV lower.", "−3": "It found no state more than 0.05 eV lower."}}, "g0w0": {"method": "Our DFT code ran G₀W₀ from r²SCAN, without spin–orbit coupling, on the host's own cell, with a k-mesh of 3×3×2, and on the defect's closed shells, with the supercell's 48 sites and one k-point. A closed shell's quasiparticle gives the level with the atoms held, and our own code corrects that for the cell's size, taking its charge as a point. VASP's energy of the relaxation that follows is added where an electron leaves, and subtracted where one arrives. A level that takes several electrons at once is the mean of its steps. These levels weren't converged in the cell's size or checked against measurements, and a d or f level can depend strongly on the functional from which G₀W₀ starts.", "host's_gap_eV": 4.62, "levels": {"(+1/−1)": {"r²SCAN's_level_as_percent_of_HSE06's_gap": 29, "doubt": "Our DFT code warned of this quasiparticle, or it mixes several of r²SCAN's orbitals.", "G₀W₀'s_level_above_its_valence_band_eV": 1.3, "as_percent_of_its_gap": 28, "steps": [{"from_charge": 1, "to_charge": 0, "G₀W₀'s_level_with_the_atoms_held_eV": 2.12, "r²SCAN's_relaxation_energy_eV": 0.67, "change_in_a_larger_supercell_eV": 0.12}, {"from_charge": -1, "to_charge": 0, "G₀W₀'s_level_with_the_atoms_held_eV": 0.77, "r²SCAN's_relaxation_energy_eV": 0.42, "change_in_a_larger_supercell_eV": -0.15}]}, "(−1/−2)": {"r²SCAN's_level_as_percent_of_HSE06's_gap": 36, "G₀W₀'s_level_above_its_valence_band_eV": 1.5, "as_percent_of_its_gap": 32, "steps": [{"from_charge": -1, "to_charge": -2, "G₀W₀'s_level_with_the_atoms_held_eV": 2.34, "r²SCAN's_relaxation_energy_eV": 0.85, "change_in_a_larger_supercell_eV": 0.01}]}, "(−2/−3)": {"r²SCAN's_level_as_percent_of_HSE06's_gap": 51, "G₀W₀'s_level_above_its_valence_band_eV": 1.98, "as_percent_of_its_gap": 43, "steps": [{"from_charge": -3, "to_charge": -2, "G₀W₀'s_level_with_the_atoms_held_eV": 1.03, "r²SCAN's_relaxation_energy_eV": 0.78, "change_in_a_larger_supercell_eV": 0.16}]}}}}, "HSE06": {"method": {"name": "HSE06 supercell at one k-point, with the atoms relaxed from where r²SCAN left them after a search in PBEsol, and corrected for its size, with r²SCAN's changes of energy in a larger supercell of 96 atoms", "program": "Our DFT code, after the semilocal runs in VASP 6.6.1, with our own scripts for the search, the relaxations and the size correction", "known_error": "As it's run here, against 33 measured levels of 4d and 5d metals on a site (21 in Si or Ge), this method was 0.12 eV off on average, or 10% of the gap (32% at worst), and mostly too high, where guessing mid-gap is 26% off. Any that it didn't find in the gap (6) count as at its edge. That passed our mark. The tests of the method as it's run here weren't blind: the calculation, and our rules for which values count, were refined after results on those cases had been seen, though nothing was fitted to them."}, "values": {"host_band_gap_eV": 4.2, "stable_charges": [1, -2, -3], "transition_levels": [{"charges": "+1/-2", "above_valence_band_eV": 1.19, "below_conduction_band_eV": 3.01}, {"charges": "-2/-3", "above_valence_band_eV": 1.91, "below_conduction_band_eV": 2.28}], "capture_of_a_carrier": {"charge_before": -2, "captures": "electron", "zero_phonon_line_eV": 2.28, "relaxation_energy_eV": 1.15, "mean_phonon_energy_meV": 54, "huang_rhys_factor": null, "classical_barrier_to_nonradiative_capture_eV": 0.28, "emission_peak_if_radiative_eV": 1.13, "emission_width_at_300_K_eV": 0.66}}}, "DD-RSH-CAM": {"method": {"name": "DD-RSH-CAM supercell at one k-point, with the atoms relaxed from where r²SCAN left them after a search in PBEsol, and corrected for its size, with r²SCAN's changes of energy in a larger supercell of 96 atoms", "program": "Our DFT code, after the semilocal runs in VASP 6.6.1, with our own scripts for the search, the relaxations and the size correction", "known_error": "As it's run here, against 31 measured levels of 4d and 5d metals on a site (21 in Si or Ge), this method was 0.17 eV off on average, or 13% of the gap (32% at worst), and mostly too high, where guessing mid-gap is 25% off. Any that it didn't find in the gap (6) count as at its edge. That passed our mark. It gave no value for 2 more. The tests of the method as it's run here weren't blind: the calculation, and our rules for which values count, were refined after results on those cases had been seen, though nothing was fitted to them."}, "values": {"host_band_gap_eV": 4.97, "stable_charges": [1, -2, -3], "transition_levels": [{"charges": "+1/-2", "above_valence_band_eV": 1.7, "below_conduction_band_eV": 3.27}, {"charges": "-2/-3", "above_valence_band_eV": 2.15, "below_conduction_band_eV": 2.82}], "capture_of_a_carrier": {"charge_before": -2, "captures": "electron", "zero_phonon_line_eV": 2.82, "relaxation_energy_eV": 1.26, "mean_phonon_energy_meV": 58, "huang_rhys_factor": null, "classical_barrier_to_nonradiative_capture_eV": 0.49, "emission_peak_if_radiative_eV": 1.57, "emission_width_at_300_K_eV": 0.71}}}}, "formation_energy_from_the_elements_in_mid_gap": {"about": "The guest comes from its element at 0 K, and any atom that it replaces returns to its own, so no compound limits their chemical potentials. The Fermi level is in the middle of HSE06's gap, and each method has its own lowest charge there. The elements have r²SCAN's structures and magnetic orders in each method, but for weak moments and moves worth under 0.05 eV, and any change that r²SCAN found in a larger supercell is added in each. Unless it's noted otherwise, the r²SCAN and rev-vdW-DF2 values are VASP's, shifted by our DFT code's difference from it on single points in r²SCAN. The HSE06 value comes from the same code and supercells as its levels, with no dispersion forces. The rev-vdW-DF2 value comes from single points in VASP on r²SCAN's structures and spins, at each charge within 0.5 eV of the lowest in r²SCAN. HSE06's and rev-vdW-DF2's formation energies haven't been checked against measurements. The charge in mid-gap is −2 in r²SCAN, −3 in HSE06, −2 in rev-vdW-DF2.", "r²SCAN": {"program": "VASP, shifted towards our DFT code", "charge": -2, "energy_eV": 2.86}, "HSE06": {"program": "our DFT code", "charge": -3, "energy_eV": 2.6, "by_charge_with_fermi_level_at_valence_band_top_eV": {"+1": 3.42, "−2": 6.99, "−3": 8.9}}, "rev-vdW-DF2": {"program": "VASP, shifted towards our DFT code", "charge": -2, "energy_eV": 2.81}, "agreement": {"on_the_sign": "they agree", "spread_eV": 0.26, "spread_as_percent_of_the_mean_size": 9}}, "explaining_quantities": {"about": "These are for the first supercell, and the charges that came out stable, except those whose energy is only an estimate. Each functional relaxes from the last one's structure, and stops once it's predicted to gain under 8 meV more (16 in r²SCAN, after its first step), so distances may be a few hundredths of an Å off its own minimum, or still the last one's. One k-point can split bonds that should be equal, by as much as 6% for a soft centre in a narrow gap, and so a splitting of that size doesn't show a real distortion. A guest's move off its site may be false too. Orbitals are Kohn–Sham ones at the supercell's one k-point, which misses the band edges, and count from that functional's own valence-band top with no correction for the cell's charge, so they aren't transition levels. The nearest atoms needn't all be bonded.", "host_band_edges_on_r²SCAN's_structure_with_the_mean_potentials_aligned": {"r²SCAN": {"valence_band_top_eV": 0.0, "conduction_band_bottom_eV": 3.41}, "HSE06": {"valence_band_top_eV": -0.56, "conduction_band_bottom_eV": 3.61}}, "host_static_permittivity_in_r²SCAN_principal_values": [19.5, 19.5, 24.2], "r²SCAN": {"moments_and_shares": "within VASP's atomic spheres", "nearest_atoms_of_the_replaced_atom_Å": {"O": [1.88, 1.88, 2.12, 2.12]}, "by_charge": {"+1": {"nearest_atoms_Å": {"O": [2.12, 2.13, 2.26, 2.28]}, "guest_off_its_site_Å": 0.38, "largest_move_of_a_host_atom_Å": 0.89, "the_cell's_moment_μB": 0, "highest_filled_orbital": {"eV": 0.21, "percent_on_the_guest": 9}, "lowest_empty_orbital": {"eV": 1.21, "percent_on_the_guest": 7}}, "-1": {"nearest_atoms_Å": {"O": [2.03, 2.03, 2.08, 2.08]}, "guest_off_its_site_Å": 0.58, "the_cell's_moment_μB": 0, "highest_filled_orbital": {"eV": 0.34, "percent_on_the_guest": 6}, "lowest_empty_orbital": {"eV": 1.11, "percent_on_the_guest": 36}}, "-2": {"nearest_atoms_Å": {"O": [2.11, 2.11, 2.16, 2.16]}, "guest_off_its_site_Å": 0.45, "largest_move_of_a_host_atom_Å": 0.56, "the_cell's_moment_μB": 1, "moment_on_the_guest_μB": 0.42, "highest_filled_orbital": {"eV": 0.62, "percent_on_the_guest": 33}, "lowest_empty_orbital": {"eV": 1.37, "percent_on_the_guest": 48}}, "-3": {"nearest_atoms_Å": {"O": [2.36, 2.36, 2.43, 2.43, 2.83, 2.83]}, "guest_off_its_site_Å": 0.5, "largest_move_of_a_host_atom_Å": 0.4, "the_cell's_moment_μB": 0, "highest_filled_orbital": {"eV": 0.88, "percent_on_the_guest": 61}, "lowest_empty_orbital": {"eV": 3.29, "percent_on_the_guest": 0}}}}, "HSE06": {"moments_and_shares": "Hirshfeld's and Voronoi's, in our DFT code", "nearest_atoms_of_the_replaced_atom_Å": {"O": [1.87, 1.87, 2.11, 2.11]}, "by_charge": {"+1": {"nearest_atoms_Å": {"O": [2.54, 2.57]}, "guest_off_its_site_Å": 0.37, "largest_move_of_a_host_atom_Å": 1.09, "the_cell's_moment_μB": 0, "highest_filled_orbital": {"eV": 0.38, "percent_on_the_guest": 46}, "lowest_empty_orbital": {"eV": 2.57, "percent_on_the_guest": 3}}, "-2": {"nearest_atoms_Å": {"O": [2.11, 2.11, 2.15, 2.15]}, "guest_off_its_site_Å": 0.37, "largest_move_of_a_host_atom_Å": 0.53, "the_cell's_moment_μB": 1, "moment_on_the_guest_μB": 0.48, "highest_filled_orbital": {"eV": 0.27, "percent_on_the_guest": 16}, "lowest_empty_orbital": {"eV": 2.12, "percent_on_the_guest": 47}}, "-3": {"nearest_atoms_Å": {"O": [2.34, 2.34, 2.41, 2.41, 2.85, 2.85]}, "guest_off_its_site_Å": 0.48, "largest_move_of_a_host_atom_Å": 0.41, "the_cell's_moment_μB": 0, "highest_filled_orbital": {"percent_on_the_guest": 41}, "lowest_empty_orbital": {"eV": 4.12, "percent_on_the_guest": 0}}}}, "DD-RSH-CAM": {"moments_and_shares": "Hirshfeld's and Voronoi's, in our DFT code", "nearest_atoms_of_the_replaced_atom_Å": {"O": [1.85, 1.85, 2.09, 2.09]}, "by_charge": {"+1": {"nearest_atoms_Å": {"O": [2.65, 2.66]}, "guest_off_its_site_Å": 0.28, "largest_move_of_a_host_atom_Å": 1.21, "the_cell's_moment_μB": 0, "highest_filled_orbital": {"eV": 0.19, "percent_on_the_guest": 3}, "lowest_empty_orbital": {"eV": 3.57, "percent_on_the_guest": 2}}, "-2": {"nearest_atoms_Å": {"O": [2.09, 2.09, 2.13, 2.13]}, "guest_off_its_site_Å": 0.3, "largest_move_of_a_host_atom_Å": 0.53, "the_cell's_moment_μB": 1, "moment_on_the_guest_μB": 0.55, "highest_filled_orbital": {"eV": 0.12, "percent_on_the_guest": 3}, "lowest_empty_orbital": {"eV": 3.05, "percent_on_the_guest": 53}}, "-3": {"nearest_atoms_Å": {"O": [2.34, 2.34, 2.38, 2.38, 2.91, 2.91]}, "guest_off_its_site_Å": 0.46, "largest_move_of_a_host_atom_Å": 0.42, "the_cell's_moment_μB": 0, "highest_filled_orbital": {"eV": 0.19, "percent_on_the_guest": 24}, "lowest_empty_orbital": {"eV": 4.89, "percent_on_the_guest": 0}}}}}, "structure": {"host": {"relaxed_in": "r²SCAN", "relaxed_by": "our DFT code", "cell": {"a": 4.844, "c": 7.703}, "sites": [["Te", "4a", 0.0299, 0.0299, 0], ["O", "8b", 0.1388, 0.2619, 0.1841]], "starting_structure": "a measured one from the Crystallography Open Database"}, "defect_in_r²SCAN": {"supercell_vectors_Å": [[-9.689, 0.0, 0.0], [0.0, -9.689, 0.0], [-4.844, -4.844, 7.703]], "the_16_nearest_atoms_from_the_guest_by_charge_Å": {"+1": [["O", -1.55, 1.41, -0.34], ["O", 1.41, -1.56, 0.33], ["O", 0.5, 0.2, -2.19], ["O", 0.2, 0.5, 2.22], ["O", -1.9, -1.06, 2.3], ["O", -1.06, -1.89, -2.32], ["O", 3.07, 1.17, -0.75], ["O", 1.18, 3.07, 0.74], ["Te", 2.09, 1.87, -2.18], ["Te", 1.89, 2.11, 2.17], ["Te", 1.83, -2.59, 1.82], ["Te", -2.59, 1.83, -1.83], ["Te", -0.67, -0.57, 3.58], ["Te", -0.55, -0.66, -3.6], ["O", 0.66, -2.01, 3.26], ["O", -2.01, 0.67, -3.26]], "-1": [["O", 0.02, 0.56, 1.95], ["O", 0.56, 0.02, -1.95], ["O", -1.61, 1.25, -0.4], ["O", 1.24, -1.61, 0.4], ["O", 2.93, 0.95, -0.64], ["O", 0.95, 2.94, 0.64], ["Te", 1.63, 1.9, 2.08], ["Te", 1.9, 1.63, -2.08], ["O", -1.23, -1.93, -2.5], ["O", -1.93, -1.23, 2.5], ["Te", 1.7, -2.74, 1.85], ["Te", -2.74, 1.7, -1.85], ["Te", -0.7, -0.72, -3.85], ["Te", -0.72, -0.7, 3.85], ["O", -2.27, 0.59, -3.29], ["O", 0.59, -2.27, 3.29]], "-2": [["O", 0.11, 0.77, 1.96], ["O", 0.77, 0.12, -1.97], ["O", -1.65, 1.31, -0.44], ["O", 1.32, -1.65, 0.44], ["Te", 1.67, 1.96, 2.05], ["O", 3.05, 1.05, -0.61], ["O", 1.06, 3.05, 0.61], ["Te", 1.96, 1.66, -2.06], ["O", -1.81, -1.12, 2.53], ["O", -1.11, -1.82, -2.54], ["Te", 1.8, -2.73, 1.88], ["Te", -2.72, 1.8, -1.89], ["O", -3.55, -1.57, 0.52], ["O", -1.57, -3.56, -0.52], ["Te", -0.6, -0.62, 3.9], ["Te", -0.61, -0.61, -3.9]], "-3": [["O", 2.01, -1.15, 0.42], ["O", -1.15, 2.01, -0.42], ["O", 0.79, 1.43, 1.8], ["O", 1.43, 0.79, -1.8], ["O", -1.14, -0.45, 2.55], ["O", -0.45, -1.13, -2.55], ["O", -2.83, -0.87, 0.53], ["O", -0.87, -2.83, -0.53], ["Te", -2.3, -2.01, 1.93], ["Te", -2.01, -2.3, -1.93], ["Te", 2.48, -2.14, 1.89], ["Te", -2.14, 2.48, -1.89], ["O", 1.3, -1.57, 3.26], ["O", -1.57, 1.3, -3.26], ["O", 0.91, -3.49, 1.44], ["O", -3.49, 0.91, -1.45]]}}}, "notes": {"on all the methods": ["Charges from +1 to −3 were calculated, in a supercell of 48 atoms whose images lie 9.7 Å apart. There, at one mean-value k-point, away from Γ, VASP relaxed 52 defect structures with PBEsol, and then, with r²SCAN, the best at each charge that the defect held. A relaxation stops, often at its first step in the second functional, once it is predicted to gain under 4 meV more in the first or 8 meV in the second (16 after its first step), and that gain is counted. One that runs out of steps may have up to 50 meV left. The size correction (after Kumagai and Oba) uses a static permittivity of 19 to 24 by axis. Of the structures in PBEsol, 28 began from random distortions, at charges of +1, 0, −1, −2 and −3. Where PBEsol left other forms near the best there, the lowest few were relaxed in r²SCAN too. Last, three in PBEsol began from the best structure of a nearby charge. That stage found no clearly lower state that is counted. Since the first supercell's size can decide between close structures, two more of them, at a charge of −3, were relaxed in r²SCAN in a larger one too. No clearly lower state came of that.", "Only the nearest neighbours are listed, so longer bonds may be left out.", "Every value leaves out spin–orbit coupling, which in r²SCAN narrows the host's gap by 0.09 eV (3%).", "The host was relaxed with its symmetry kept. On a coarser k-mesh that both codes took, VASP's gap with the supercell's PAW files differs from our DFT code's in HSE06 by +0.014 eV (+0.3%), and in DD-RSH-CAM by −0.061 eV (−1.2%). The conduction-band bottom is set by our DFT code's gap, so depths below it from VASP's cells would change by as much against VASP's own.", "DD-RSH-CAM's share of exact exchange comes from the electronic permittivity in r²SCAN, and wasn't made self-consistent.", "The search can still miss a lower structure. In 91 settled defects of a random sample, twelve further random starting structures at each charge that they held lowered the least energy at some Fermi level by over 0.1 eV in 11, in r²SCAN's first supercell. The median of those falls was 0.4 eV (17% of the gap), and the largest 1.9 eV. Counting unstable charges too, 27 of 424 states fell by over 0.1 eV. This record's values include no such further random structures.", "To scale any error here, 0.1 eV is 2.4% of this crystal's gap in HSE06. The tests and other runs of ours that the methods' notes cite mostly used earlier builds of the programs."], "on r²SCAN": ["Aligned by the mean electrostatic potential, HSE06's valence-band top lies 0.56 eV below r²SCAN's, and its conduction-band bottom 0.20 eV above r²SCAN's, whose gap is 3.41 eV with the supercell's settings. Unless it is said below, a deep level stays put while those edges move, so its depth changes by that edge's shift.", "With r²SCAN, VASP also relaxed the states that are stable or nearly so in a larger supercell, of 96 atoms whose images lie 12.4 Å apart, and corrected them likewise. That changed their energies by −0.05 eV at +1, +0.06 eV at 0, −0.09 eV at −1, −0.08 eV at −2 and +0.08 eV at −3. The results include those changes, while the structures and the relaxation that follows a capture are the first cell's. Any other charge takes the change of the nearest one that was repeated. Counting from the valence-band top, the first cell alone gave (+1/−1) at 1.22 eV; (−1/−2) at 1.49 eV; (−2/−3) at 1.96 eV. A still larger cell might move (−2/−3) by up to as much again, either way.", "The level (+1/−1) takes more than one electron at once (negative U), and there the charge 0 lies 0.20 eV higher.", "At a charge of −3, it has 6 O at 2.36 to 2.83 Å, where Te had 6 O at 1.88 to 2.93 Å, and lies 0.5 Å off the site.", "Of that relaxation, 0.23 eV is the correction for the cell's size, mostly for the ions' polarisation beyond it. The motion and its forces are only those within the cell. The two states' parabolas cross 0.57 eV up, which is the classical barrier to capture without light. Any error in HSE06's gap passes into these energies. With the atoms held, the captured hole's level lies near its band as the supercell's own run has that, which needn't be at the edge from which these energies count. So it may be mixed with that band's states, which would weaken the forces, and the phonons' energy, the Huang–Rhys factor and any emission's width aren't settled. This isn't the light of a transition within Ag's own d or f shells, which wasn't calculated. The hole is taken from its band's edge, though by this method it first traps itself in this crystal, by 0.35 eV, which would lower the zero-phonon line by as much. In our tests of an earlier version of this method in GaN, emission peaks were 0.15 to 0.9 eV too low, or 4 to 26% of its gap.", "Where Ag has a partly filled d or f shell, its levels are less sure, since r²SCAN misplaces such a shell.", "O₂ is taken as no richer than at 1000 K and 1 bar, and all else is at 0 K. With the Fermi level less than 1.44 eV below the conduction-band bottom its energy is below zero, so it would form until it had pushed the Fermi level back.", "HSE06 often makes so wide a gap too narrow, by a few tenths of an eV or, in the widest, by over 2 eV, so levels may lie further from one edge or both than is given, and one just inside the true gap may be missed. The edges' error also passes into the formation energies of charged states, and of those with a shallow or localised carrier.", "The chemical potentials rest on energies at 0 K in r²SCAN, by our DFT code, of the elements, the host and any competing phases, each relaxed within its symmetry and searched for lower magnetic states in small cells. Those phases were picked from lists of known and predicted crystals by earlier calculations and learned potentials' estimates, so one may have been missed. Unmeasured cells that seem to be only the host with a little of the guest weren't counted."], "on HSE06": ["Our DFT code then relaxed the perfect cell and six of the defect's structures in HSE06, on the same lattice. The perfect cell's atoms moved by up to 0.02 Å, which gained 0.09 eV, and the defect's structures were given the same moves beforehand. The valence-band top and the gap of 4.20 eV are HSE06's by our DFT code for the crystal's own cell, whose atoms were relaxed likewise, but on a k-mesh and with its symmetry kept. That widened the gap by 0.03 eV.", "At each structure's end our DFT code searched for a lower electronic state, with the net spin free. The atoms were held in that search, so it can miss a state that is lower only once they have moved. For the states that count it found none more than 0.03 eV lower.", "With r²SCAN, VASP also relaxed the states that are stable or nearly so in a larger supercell, of 96 atoms whose images lie 12.4 Å apart, and corrected them likewise. That changed their energies by −0.05 eV at +1, +0.06 eV at 0, −0.09 eV at −1, −0.08 eV at −2 and +0.08 eV at −3. HSE06 wasn't run in that cell, and its energies at those charges are given the same changes. A still larger cell might move a level by up to as much again, either way. Any other charge takes the change of the nearest one that was repeated.", "As the Fermi level rises through the gap, the defect's charge goes from +1 to −2, then −3. (+1/−2) lies 1.19 eV above the valence-band top and 3.01 eV below the conduction-band bottom. It takes more than one electron at once (negative U), and there the charge 0 lies 0.52 eV higher and −1 lies 0.15 eV higher. (−2/−3) lies 1.91 eV above the valence-band top and 2.28 eV below the conduction-band bottom.", "At a charge of −3, it has 6 O at 2.34 to 2.85 Å, where Te had 6 O at 1.87 to 2.95 Å, and lies 0.5 Å off the site. At a charge of −2, with one unpaired electron and 48% of the atoms' spin on one Ag, it has 4 O at 2.11 to 2.15 Å, where Te had 4 O at 1.87 to 2.12 Å, and lies 0.4 Å off the site.", "The defect's own relaxation in HSE06 gained 0.31 eV at +1, 0.13 eV at 0, 0.02 eV at −1, 0.04 eV at −2 and 0.02 eV at −3.", "At a charge of −2 the defect can capture an electron from the conduction-band bottom, which frees 2.28 eV. The atoms then move, by 8.9 amu^½ Å in mass-weighted distance, and give 1.15 eV to phonons, so the emission peaks at 1.13 eV. Of that relaxation, 0.36 eV is the correction for the cell's size, mostly for the ions' polarisation beyond it. The motion and its forces are only those within the cell. By the forces that set off that motion, the phonons' mean energy is 54 meV. That makes the band 0.58 eV wide at half its height in the cold, and 0.66 eV at 300 K. The two states' parabolas cross 0.28 eV up, which is the classical barrier to capture without light. Any error in HSE06's gap passes into these energies. Stiff modes rule the phonons' mean energy, and far softer ones the atoms' motion, so that Huang–Rhys factor can't be trusted. This isn't the light of a transition within Ag's own d or f shells, which wasn't calculated. This hybrid's light, as it's calculated here, wasn't checked against measurement.", "Where Ag has a partly filled d or f shell, its levels are less sure, since its starting structures and spins come from semilocal functionals, and a hybrid too can misplace such a shell.", "HSE06 often makes so wide a gap too narrow, by a few tenths of an eV or, in the widest, by over 2 eV, so levels may lie further from one edge or both than is given, and one just inside the true gap may be missed."], "on DD-RSH-CAM": ["Our DFT code then relaxed the perfect cell and six of the defect's structures in DD-RSH-CAM, on the same lattice. The perfect cell's atoms moved by up to 0.05 Å, which gained 0.74 eV, and the defect's structures were given the same moves beforehand. The valence-band top and the gap of 4.97 eV are DD-RSH-CAM's by our DFT code for the crystal's own cell, whose atoms were relaxed likewise, but on a k-mesh and with its symmetry kept. That widened the gap by 0.08 eV. DD-RSH-CAM's share of exact exchange falls from 100% at short range to 20% at long range, which is the inverse of the crystal's electronic permittivity, and is half way between at 0.4 Å.", "At each structure's end our DFT code searched for a lower electronic state, with the net spin free. The atoms were held in that search, so it can miss a state that is lower only once they have moved. At a charge of −1 that search, which begins afresh, ended 0.16 eV higher, so it says little of the state that counts.", "With r²SCAN, VASP also relaxed the states that are stable or nearly so in a larger supercell, of 96 atoms whose images lie 12.4 Å apart, and corrected them likewise. That changed their energies by −0.05 eV at +1, +0.06 eV at 0, −0.09 eV at −1, −0.08 eV at −2 and +0.08 eV at −3. DD-RSH-CAM wasn't run in that cell, and its energies at those charges are given the same changes. A still larger cell might move a level by up to as much again, either way. Any other charge takes the change of the nearest one that was repeated.", "As the Fermi level rises through the gap, the defect's charge goes from +1 to −2, then −3. (+1/−2) lies 1.70 eV above the valence-band top and 3.27 eV below the conduction-band bottom. It takes more than one electron at once (negative U), and there the charge 0 lies 0.83 eV higher and −1 lies 0.59 eV higher. (−2/−3) lies 2.15 eV above the valence-band top and 2.82 eV below the conduction-band bottom.", "That puts (+1/−1) 2.96 eV, (−1/−2) 2.66 eV and (−2/−3) 2.04 eV below HSE06's conduction-band bottom.", "At a charge of −3, it has 4 O at 2.34 to 2.38 Å, where Te had 4 O at 1.85 to 2.10 Å, and lies 0.5 Å off the site.", "The defect's own relaxation in DD-RSH-CAM gained 1.02 eV at +1, 0.47 eV at 0, 0.05 eV at −1, 0.08 eV at −2 and 0.04 eV at −3.", "At a charge of −2 the defect can capture an electron from the conduction-band bottom, which frees 2.82 eV. The atoms then move, by 8.1 amu^½ Å in mass-weighted distance, and give 1.26 eV to phonons, so the emission peaks at 1.57 eV. Of that relaxation, 0.36 eV is the correction for the cell's size, mostly for the ions' polarisation beyond it. The motion and its forces are only those within the cell. By the forces that set off that motion, the phonons' mean energy is 58 meV. That makes the band 0.63 eV wide at half its height in the cold, and 0.71 eV at 300 K. The two states' parabolas cross 0.49 eV up, which is the classical barrier to capture without light. Any error in DD-RSH-CAM's gap passes into these energies. Stiff modes rule the phonons' mean energy, and far softer ones the atoms' motion, so that Huang–Rhys factor can't be trusted. This isn't the light of a transition within Ag's own d or f shells, which wasn't calculated. This hybrid's light, as it's calculated here, wasn't checked against measurement.", "Where Ag has a partly filled d or f shell, its levels are less sure, since its starting structures and spins come from semilocal functionals, and a hybrid too can misplace such a shell.", "In our tests on oxides of Zn, Cd or main-group metals, DD-RSH-CAM's gap was usually wider than the measured one, in nine of them by 0.7 eV on average. So this gap may be too wide, and levels may lie nearer one edge or both than is given."]}, "run_times": ["HSE06 single point, with a search for lower states, in our DFT code, 2 runs (48 atoms): 145 to 151 s each on 8 vCPUs (AMD EPYC, Intel Xeon).", "HSE06 relaxation, with a search for lower states, in our DFT code, 8 runs (48 atoms): 140 to 1,142 s each on 8 vCPUs (AMD EPYC, Intel Xeon).", "HSE06 band edges of the host in our DFT code (12 atoms): 13 s on 16 vCPUs (AMD EPYC).", "HSE06 relaxation of the host's own cell in our DFT code (12 atoms): 64 s on 8 vCPUs (Intel Xeon).", "HSE06 band edges of the host in our DFT code (12 atoms): 73 s on 8 vCPUs (Intel Xeon).", "DD-RSH-CAM single point, with a search for lower states, in our DFT code, 2 runs (48 atoms): 132 to 201 s each on 8 vCPUs (AMD EPYC, Intel Xeon).", "DD-RSH-CAM relaxation, with a search for lower states, in our DFT code, 8 runs (48 atoms): 189 to 2,380 s each on 8 vCPUs (AMD EPYC, Intel Xeon).", "DD-RSH-CAM band edges of the host in our DFT code (12 atoms): 32 s on 16 vCPUs (AMD EPYC).", "DD-RSH-CAM relaxation of the host's own cell in our DFT code (12 atoms): 380 s on 8 vCPUs (Intel Xeon).", "DD-RSH-CAM band edges of the host in our DFT code (12 atoms): 66 s on 8 vCPUs (AMD EPYC).", "HSE06 single point of a reference in our DFT code, 2 runs (1 to 3 atoms): 16 to 43 s each on 8 vCPUs (AMD EPYC).", "r²SCAN single point, with a search for lower states, in our DFT code, 5 runs (48 atoms): 38 to 86 s each on 8 vCPUs (AMD EPYC, Intel Xeon).", "r²SCAN single point of a reference in our DFT code, 2 runs (1 to 3 atoms): 4 to 10 s each on 8 vCPUs (AMD EPYC).", "G₀W₀ of the host in our DFT code (12 atoms): 9 s on 16 vCPUs (AMD EPYC).", "G₀W₀ of a doped supercell in our DFT code, 3 runs (48 atoms): 26 to 70 s each on 16 vCPUs (AMD EPYC)."]}